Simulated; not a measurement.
{"formula": "DySe", "space_group": "Fm-3m", "property": "optical response and colour of a metal", "method": {"name": "r²SCAN", "program": "our DFT code", "known_error": "In our tests on 21 metals, its reflectance near 633 nm missed the measured one by 4 percentage points in the median, but by 19 to 28 in copper, TiN and AuAl₂, and in an earlier test by 38 in VN."}, "notes": ["The spectrum is that of independent particles, without local fields or spin–orbit coupling. The free electrons' damping isn't calculated, but taken as 0.1 eV. The transitions between bands are smeared by 0.1 eV, and their lifetimes, which would smooth peaks and dips, are left out.", "A reflectance is a flat surface's at normal incidence, and the colour is that of its mirror reflection in daylight. They and ε are means over polarisations. The film is free-standing and has that mean ε, and the sunlight is AM1.5G. The sphere is far smaller than the wavelength, and a value for a range is a mean over photon energy.", "The 4f electrons of Dy are held in the core, so every transition from or to them is missing.", "The lowest plasmon is taken as the first energy at which ε₁ rises through zero with an ε₂ under 2, or under 5 if that zero is sharp. The strongest peak of energy loss can lie far higher.", "The remaining notes are on the crystal's structure and ground state.", "Dy is calculated as trivalent, with its 4f electrons held in the core, so their moment and levels are left out. Its PAW file is pslibrary's, regenerated with an added f projector that was set by agreement with VASP."], "caution": "The crystal's structure or ground state is in some doubt; see the notes after the results.", "structure": {"cell": {"a": 5.732}, "sites": [["Dy", "4a", 0, 0, 0], ["Se", "4b", 0.5, 0.5, 0.5]], "relaxed_in": "r²SCAN", "starting_structure": "a calculated one from the Materials Project"}, "values": {"unscreened_plasma_energy_of_free_electrons_eV": 6.68, "lowest_plasmon_eV": 2.82, "interband_onset_eV": null, "width_of_clear_window_above_plasmon_eV": 0.0, "reflectance_percent": {"450 nm": 23, "550 nm": 65, "633 nm": 80, "650 nm": 82}, "permittivity_at_633_nm": {"ε1": -6.1, "ε2": 2.0}, "interband_ε2": {"0.5 eV": 4.1, "0.75 eV": 2.1, "1 eV": 2.0, "1.25 eV": 1.8, "1.5 eV": 1.7, "2 eV": 1.4, "3 eV": 1.4, "5 eV": 5.4}, "plasmonic_quality_−ε1/ε2_at_633_nm": 3.0, "colour_CIELAB": {"L*": 84, "a*": 1, "b*": 46, "C*": 46}, "sunlight_absorbed_by_an_opaque_piece_percent": 27, "daylight_through_a_10_nm_film_percent": 78, "absorption_of_a_small_sphere_in_water_um2_per_um3": {"400 to 700 nm": 57, "700 to 1350 nm": 3.4}, "mean_interband_ε2_from_800_to_2500_nm": 2.1}, "ground_state": {"method": "r²SCAN", "program": "our DFT code", "energy_above_hull_meV_per_atom": 0, "magnetic_order_without_4f_moments": "none"}, "notes_on_the_results": {"notes": ["With the transitions between bands, the lowest plasmon lies at 2.82 eV, where the mean ε₁ rises through zero and ε₂, with the free electrons' part, is 1.8.", "The mean ε₂ of the transitions between bands is already over 1 at 0.3 eV, the lowest energy that is looked at, so no onset is given. It is over 1 at the plasmon, so no clear window, in which it would stay under 1, opens there.", "Between 0.5 and 5 eV, a small sphere of it in water absorbs with its most prominent peak at 2.22 eV, where its cross-section for each volume is 132 μm² per μm³ and ε is −3.4 + 1.8i. The sphere's plasmon needs ε₁ near −3.5 and a small ε₂.", "The remaining notes are on the crystal's structure and ground state.", "Learned potentials relaxed some other structures of this formula and put them higher, and DFT didn't calculate them, so one may still be lower."]}, "run_times": {"this_property": ["Our DFT code, r²SCAN single point with independent-particle optics (2 atoms, 11×11×11 k-mesh, 19 empty bands): 20 s on 4 vCPUs (AMD EPYC)."]}}